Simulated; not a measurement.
{"formula": "ScPSe3S", "space_group": "P-1", "property": "point defect", "of": {"defect": "F on Se's site", "site": ["Se", "2i", 0.119, 0.5439, 0.787]}, "method": {"name": "r²SCAN+rVV10 supercell at one k-point, searched from several starting structures in PBEsol, corrected for its size, and set against HSE06's band edges", "program": "VASP 6.6.1, with our DFT code for the band edges and the permittivity, and pydefect 0.10.1 for the correction"}, "notes": ["F₂ is taken as no richer than at 1000 K and 1 bar, and all else is at 0 K.", "The remaining notes are on the crystal's structure and ground state.", "The gap in r²SCAN+rVV10 is typically 20 to 30% too narrow, by our tests."], "caution": "Some of these results are doubtful; see the notes after them.", "values": {"host_band_gap_eV": 2.0, "stable_charges": [1, 0, -1], "transition_levels": [{"charges": "+1/0", "above_valence_band_eV": 1.02, "below_conduction_band_eV": 0.98}, {"charges": "0/-1", "above_valence_band_eV": 1.12, "below_conduction_band_eV": 0.88}], "formation_energy_with_fermi_level_at_valence_band_top_eV": {"+1": 0.37, "0": 1.39, "-1": 2.51}, "formation_energy_with_fermi_level_in_mid_gap_eV": 1.37, "growth_for_these_energies": {"favours_the_defect": "most", "chemical_potentials_from_elements_at_0_K_eV": {"F": -4.05, "Se": -0.01}, "in_equilibrium_with": ["solid ScPSe₄ (structure by analogy)", "solid P₂Se₇ (structure by analogy)", "solid P₂Se₃ (structure by analogy)", "solid ScF₃ from the Materials Project"]}, "unpaired_electrons": {"+1": 0, "0": 1, "-1": 0}, "capture_of_a_carrier": {"charge_before": 0, "captures": "hole", "zero_phonon_line_eV": 1.02, "relaxation_energy_eV": 0.8, "mean_phonon_energy_meV": 14, "huang_rhys_factor": 56.8, "classical_barrier_to_nonradiative_capture_eV": 0.02, "emission_peak_if_radiative_eV": null, "emission_width_at_300_K_eV": null}}, "structure": {"cell": {"a": 6.499, "b": 6.728, "c": 6.955, "alpha": 84.63, "beta": 89.45, "gamma": 78.54}, "sites": [["Sc", "2i", 0.2114, 0.1869, 0.0653], ["P", "2i", 0.3133, 0.7764, 0.8094], ["Se", "2i", 0.0642, 0.0531, 0.7401], ["Se", "2i", 0.119, 0.5439, 0.787], ["Se", "2i", 0.4127, 0.2636, 0.374], ["S", "2i", 0.4138, 0.7886, 0.0874]], "relaxed_in": "r²SCAN+rVV10", "starting_structure": "a calculated one from the Open Quantum Materials Database"}, "ground_state": {"method": "r²SCAN+rVV10", "program": "our DFT code", "energy_above_hull_meV_per_atom": 5, "magnetic_order": "none"}, "notes_on_the_results": {"notes": ["Charges from +1 to −1 were calculated, in a supercell of 48 atoms whose images lie 10.5 Å apart. There, at one mean-value k-point, away from Γ, VASP relaxed twelve defect structures with PBEsol, and then, with r²SCAN+rVV10, the best at each charge that the defect held. A relaxation stops, often at its first step in the second functional, once it is predicted to gain under 4 meV more in the first or 8 meV in the second, and that gain is counted. One that runs out of steps may have up to 50 meV left. The size correction (after Kumagai and Oba) uses a static permittivity of 5.7 to 13.4 by axis. Of three sites it is on the one that is lowest at a charge of +1, by 0.06 and 0.22 eV in PBEsol. Its other charges were started only there, and on another site its levels may differ.", "Aligned by the mean electrostatic potential, HSE06's valence-band top lies 0.27 eV below r²SCAN+rVV10's, and its conduction-band bottom 0.31 eV above r²SCAN+rVV10's, whose gap is 1.42 eV with the supercell's settings. Unless it is said below, a deep level stays put while those edges move, so its depth changes by that edge's shift.", "At a charge of +1, it has 1 P at 1.59 Å, where Se had 1 P at 2.21 Å and 2 Sc at 2.78 to 2.91 Å (of which 2 Sc are now 3.29 to 3.47 Å away), and lies 0.7 Å off the site. At a charge of 0, with one unpaired electron and 70% of the atoms' spin on one P and two Se, it has 2 Sc at 2.08 to 2.12 Å, where Se had 1 P at 2.21 Å and 2 Sc at 2.78 to 2.91 Å (of which 1 P is now 2.88 Å away), and lies 1.1 Å off the site. At a charge of −1, it has 2 Sc at 2.07 to 2.11 Å, where Se had 1 P at 2.21 Å and 2 Sc at 2.78 to 2.91 Å (of which 1 P is now 2.84 Å away), and lies 1.1 Å off the site.", "These energies put the crystal 5 meV per atom above its competing phases of other formulas, which is within the functional's error, so it is taken as level with them, which narrows the chemical potentials' range or fixes them.", "At a charge of 0 the defect can capture a hole from the valence-band top, which frees 1.02 eV. The atoms then move, by 15.6 amu^½ Å in mass-weighted distance, and give 0.80 eV to phonons, so the emission peaks at 0.23 eV. Of that relaxation, 0.07 eV is the correction for the cell's size, mostly for the ions' polarisation beyond it. The motion and its forces are only those within the cell. By the forces that set off that motion, the phonons' mean energy is 14 meV, and so the Huang–Rhys factor is 57. That makes the band 0.25 eV wide at half its height in the cold, and 0.48 eV at 300 K. The two states' parabolas cross 0.02 eV up, which is the classical barrier to capture without light. Any error in HSE06's gap passes into these energies. Stiff modes rule the phonons' mean energy, so the Huang–Rhys factor is a lower bound. By these energies so much of what the capture frees goes to phonons that it would hardly give light, so its peak and width are only for information. The hole is taken from its band's edge, though by this method it first traps itself in this crystal, by 0.16 eV, which would lower the zero-phonon line by as much. In our tests in GaN, this method's emission peaks were 0.15 to 0.9 eV too low.", "The charge 0 is stable by only 0.05 eV, which is within this method's error, so it may not be stable at all. Only the nearest neighbours are listed, so longer bonds may be left out."], "on_the_method": {"known_error": "Twenty donors' levels were 0.15 eV from measured ones on average, but the seven deeper than 0.1 eV were 0.4 off and the worst 1.4; formation energies were 0.5 eV off for Schottky and Frenkel pairs, nearly all in halides, and a like calculation of neutral oxygen vacancies was 0.8 eV off."}}, "run_times": {"this_property": ["Our DFT code, r²SCAN single point (12 atoms, 36 k-points): 13 s on 4 vCPUs (AMD EPYC).", "Our DFT code, r²SCAN single point (12 atoms, 144 k-points): 13 s on 16 vCPUs (AMD EPYC).", "Our DFT code, r²SCAN single point with band energies (12 atoms, 36 k-points, bands at 101 k-points): 11 s on 16 vCPUs (AMD EPYC).", "Our DFT code, r²SCAN single point with band energies (12 atoms, 36 k-points, bands at 22 k-points): 18 s on 4 vCPUs (AMD EPYC).", "Our DFT code, HSE06 single point with band energies (12 atoms, 60 k-points, bands at 2 k-points): 2.8 min on 32 vCPUs (Intel Xeon).", "Our DFT code, r²SCAN single point with band energies (12 atoms, 72 k-points, bands at 4 k-points): 15 s on 4 vCPUs (AMD EPYC).", "Our DFT code, r²SCAN DFPT Γ-point phonons, permittivity and Born charges with their ground state (12 atoms, 60 k-points, further k-points of its own for the field's response): 69 s on 16 vCPUs (AMD EPYC).", "pydefect, finite-size charge corrections, 13 runs: 2 to 3 s each on 4 vCPUs, summing to 27 s.", "Its runs, timed or not, include those on the perfect crystal, and any on an element, but not those behind its hull of competing phases."]}}